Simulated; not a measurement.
{"formula": "NH4LiBeF4", "space_group": "Pna2_1", "property": "band gap", "method": {"name": "HSE06, without phonons or spin–orbit coupling, but for the values that name the coupling", "program": "dft"}, "values": {"band_gap_eV": 9.1, "gap_type": "direct", "valence_top_at": "Γ", "conduction_bottom_at": "Γ", "least_direct_gap_eV": 9.1, "band_gap_with_spin_orbit_eV": 9.1}, "structure": {"cell": {"a": 8.693, "b": 8.954, "c": 5.108}, "sites": [["Li", "4a", 0.1906, 0.0856, 0], ["Be", "4a", 0.201, 0.9148, 0.5002], ["N", "4a", 0.0029, 0.7338, 0.0108], ["H", "4a", 0.002, 0.2321, 0.3202], ["H", "4a", 0.0103, 0.8254, 0.1298], ["H", "4a", 0.0953, 0.3245, 0.559], ["H", "4a", 0.0988, 0.6681, 0.0414], ["F", "4a", 0.0218, 0.909, 0.4978], ["F", "4a", 0.2395, 0.2698, 0.1224], ["F", "4a", 0.2421, 0.4322, 0.7123], ["F", "4a", 0.2454, 0.5529, 0.1609]], "relaxed_in": "r²SCAN", "starting_structure": "a calculated one from the Materials Cloud three-dimensional crystals database, as copied in the data set Massive Atomic Diversity"}, "ground_state": {"method": "r²SCAN", "program": "dft", "energy_above_hull_meV_per_atom": 0, "band_gap_eV": 7.65, "magnetic_order": "none"}, "notes_on_the_results": {"notes": ["Spin–orbit coupling doesn't change the gap in r²SCAN on this structure, and so is taken not to change HSE06's."], "on_the_method": {"known_error": "In our tests on 19 halides to which it gave over 6 eV, HSE06 was 2 eV narrower than the measured gap on average."}}, "run_times": {"this_property": ["HSE06 single point with band energies (44 atoms, 16 k-points, bands at 1 k-point): 38 s on 16 vCPUs (AMD EPYC).", "r²SCAN+SOC single point with band energies (44 atoms, 24 k-points, with a search for the band edges over many further k-points): 1.8 min on 16 vCPUs (AMD EPYC).", "Together these used 39 vCPU-minutes.", "Of these, the runs added for a study of the band edges with spin–orbit coupling (methods run: r²SCAN+SOC) used 29 vCPU-minutes.", "A calculation may also rest on runs that weren't added for it."]}}